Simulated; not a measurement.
{"formula": "Pt2B", "space_group": "P6_3/mmc", "property": "vacancy", "of": {"defect": "Pt vacancy", "charge": 0}, "method": {"name": "r²SCAN supercell, relaxed in a fixed cell", "program": "dft", "known_error": "In 25 pure metals the vacancy's energy was 0.3 eV from the measured one on average and up to 1.1 eV off; no alloy or metallic compound was checked, and of magnetic compounds only two oxides, whose O vacancies were 0.3 and 0.9 eV too high."}, "notes": ["It is in a supercell of 72 atoms that repeats every 10.1 Å.", "In the compound the chemical potential of Pt is at most its element's, and wherever it is lower, the vacancy costs less by as much.", "The values leave out spin–orbit coupling.", "The remaining notes are on the crystal's structure and ground state.", "A real form can lie above another if it is made at high pressure or temperature. DFT can also misrank two forms, as r²SCAN puts rutile above anatase, and hcp Co above bcc."], "caution": "Some of these results are doubtful; see the notes after them.", "values": {"formation_energy_with_its_atom_put_in_its_element_eV": 1.03, "the_same_with_no_atom_moved_eV": 1.55, "element_as": "fcc Pt (space group Fm-3m)", "change_of_net_moment_muB": 0.0}, "structure": {"cell": {"a": 2.928, "c": 10.333}, "sites": [["Pt", "4f", "1/3", "2/3", 0.6162], ["B", "2c", "1/3", "2/3", 0.25]], "relaxed_in": "r²SCAN", "starting_structure": "a calculated one from the Materials Project"}, "ground_state": {"method": "r²SCAN", "program": "dft", "energy_above_hull_meV_per_atom": 91, "magnetic_order": "none"}, "notes_on_the_results": {"notes": ["Another defect let the crystal relax to a form that is 26 meV per atom lower, so the crystal is unstable at 0 K, and these numbers are for the undistorted form.", "Relaxing moves the nearest atoms: 3 B by 0.01 Å inwards on average.", "A learned potential (PET-OMat) gave DFT its first guess, and found no other low minimum by pushing the atoms around this vacancy.", "The remaining notes are on the crystal's structure and ground state.", "The crystal lies 91 meV per atom above another structure of this formula, one built by analogy with a form of Pd₂B, in space group Pnnm."]}, "run_times": {"this_property": ["The learned potential PET-OMat, relaxations of a supercell with a vacancy (71 atoms, 1 defect position): 26 s on 16 vCPUs (Intel Xeon).", "r²SCAN relaxation in a fixed cell, 2 runs (3×3×3 k-mesh, 5 steps): 58 s (71 atoms) and 62 s (72 atoms) on 16 vCPUs (AMD EPYC).", "r²SCAN single point, 4 runs (71 atoms): from 36 s (3×3×3 k-mesh) to 3.1 min (6×6×6 k-mesh) on 16 vCPUs (AMD EPYC), summing to 6.8 min.", "r²SCAN single point, 2 runs (6 atoms): 3 s (324 k-points) and 15 s (2,592 k-points) on 4 vCPUs (Intel Xeon).", "Together these used 2.5 vCPU-hours.", "Its runs, timed or not, include those on the perfect crystal, but not any shared ones behind its element's energy."]}}